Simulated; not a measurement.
{"formula": "BaScSi", "space_group": "P4/nmm", "property": "Bader charges", "method": {"name": "r²SCAN, with Bader's analysis of the density", "program": "our DFT code", "known_error": "In our tests on over 100 crystals, our DFT code's and VASP's mean charges of an element differed by 0.01 e in the median, and by about 0.3 e at most, in perchlorates, where our DFT code's match a calculation with all the electrons."}, "notes": ["A Bader charge is not an oxidation state: in a salt it's usually smaller, and in an alloy it also counts how the atoms share the space.", "Our own script averages the atoms' charges, and gives any maximum of the density on a bond between two like atoms of a non-metal or metalloid to those atoms.", "Electrons between the atoms, as in an electride, count as an atom's unless the density has a maximum there.", "The remaining notes are on the crystal's structure and ground state.", "r²SCAN can give a metal moments that are too large, or that the real one lacks, and can choose the wrong order."], "structure": {"origin_choice": 2, "cell": {"a": 4.817, "c": 7.583}, "sites": [["Ba", "2c", 0.25, 0.25, 0.3567], ["Sc", "2a", 0.75, 0.25, 0], ["Si", "2c", 0.25, 0.25, 0.8181]], "relaxed_in": "r²SCAN", "starting_structure": "a calculated one from the Alexandria database"}, "values": {"mean_charges_e": {"Ba": 1.0, "Sc": 1.4, "Si": -2.4}, "mean_basin_volumes_Å3": {"Ba": 32.8, "Sc": 13.5, "Si": 41.7}}, "ground_state": {"method": "r²SCAN", "program": "our DFT code", "energy_above_hull_meV_per_atom": 46, "magnetic_order": "ferromagnetic"}, "run_times": {"this_property": ["Our DFT code, r²SCAN single point with Bader charges (6 atoms, 512 k-points, spin-polarised): 35 s on 4 vCPUs (AMD EPYC)."]}}